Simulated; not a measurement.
{"formula": "Ba3PtO4", "space_group": "I4/mmm", "property": "spin–orbit splittings at the band edges", "method": {"name": "r²SCAN with spin–orbit coupling", "program": "dft", "known_error": "In our tests on 11 semiconductors with no atom heavier than tellurium, r²SCAN's split-off energies were typically 5% under the measured ones (in Carrier and Wei, arXiv:cond-mat/0403409), while its gaps are usually too narrow, and its spin splittings have had only one test against measurement (Sakano et al., arXiv:1205.3005)."}, "notes": ["The bands, and so the gap, were made self-consistent with spin–orbit coupling, with no atom moved.", "The crystal has an inversion, which with time reversal keeps every level twofold, so no band's spins are split.", "Coordinates of k are in the reciprocal axes of the conventional cell.", "The remaining notes are on the crystal's structure and ground state.", "In our tests on compounds of Rh, Ir, Pd, Pt or Au with oxygen or a halogen, the gap in r²SCAN was typically 30 to 50% narrower than HSE06's, which may itself be too wide.", "With spin–orbit coupling a gap in r²SCAN is usually too narrow, so it needn't be nearer the real one than the gap without."], "structure": {"cell": {"a": 6.399, "c": 7.113}, "sites": [["Ba", "2a", 0, 0, 0], ["Ba", "4d", 0, 0.5, 0.25], ["Pt", "2b", 0, 0, 0.5], ["O", "8h", 0.2742, 0.2742, 0]], "relaxed_in": "r²SCAN", "starting_structure": "a calculated one from the Alexandria database"}, "values": {"r²SCAN_gap_without_the_coupling_eV": 2.11, "r²SCAN_gap_with_the_coupling_eV": 1.98, "valence_top_at": "zone-boundary point k = (0.5, 0, 0.5)", "conduction_bottom_at": "zone-boundary point k = (0.5, 0, 0.5)", "valence_spin_splitting_meV": 0, "valence_spin_splitting_coefficient_α_eV_Å": 0, "conduction_spin_splitting_meV": 0, "conduction_spin_splitting_coefficient_α_eV_Å": 0}, "ground_state": {"method": "r²SCAN", "program": "dft", "energy_above_hull_meV_per_atom": 44, "magnetic_order": "none"}, "notes_on_the_results": {"notes": ["Without the coupling, neither edge is a threefold level that lies clear of the other bands, so no split-off energy is given."]}, "run_times": {"this_property": ["r²SCAN+SOC single point with band energies (8 atoms, 4×4×4 k-mesh, with a search for the band edges over many further k-points): 8 s on 16 vCPUs (AMD EPYC)."]}}